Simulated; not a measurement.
{"formula": "SrNi2", "space_group": "C2/m", "property": "orbital make-up of the electronic states", "method": {"name": "r²SCAN, with Löwdin's projections of the states", "program": "our DFT code", "known_error": "In our tests on 61 crystals, our DFT code and VASP agreed within 0.05 eV on a centre and 1 point on a share nine times in ten, but another choice of orbitals often changes a share by 10 to 60% of itself, and typically moves a centre by 0.1 eV, or by 0.3 for an early metal's d and 0.7 for a metal's p."}, "notes": ["Our DFT code projects the states on free atoms' orbitals, made orthogonal by Löwdin's method, and our own script averages over energy, so counts and shares are approximate.", "A shell's centre is the mean energy of the middle 80% of its filled states, over all its element's atoms, and its marks are the means around their 10% and 90% points. Its count includes its share of the bonds, so a formally empty shell has one too.", "Energies are from the Fermi level, and states are counted down to −12 eV. A shell may have gaps between its marks, so its centre is a mean and needn't be a level. Weight in a distant band can pull a mark far out, and the centre too.", "Densities of states are of both spins, and are converged to about 5%, except beside narrow peaks and in dips. Those at the Fermi level are averaged over about 0.1 eV, so beside a steep edge they take in its tail.", "The rest of the states lies in shells that aren't named, such as most elements' outer s, or in no orbital, as between the atoms. Most metals' empty p shells aren't projected on, so their neighbours' counts and shares take in part of that weight.", "The empty d shell of Sr is projected on for the shares, and not for the counts.", "The d shell of Sr is wide enough to take in part of the neighbours' states, so its weight at the Fermi level can be too high."], "structure": {"cell": {"a": 10.857, "b": 4.025, "c": 5.776, "beta": 113.47}, "sites": [["Sr", "4i", 0.1079, 0, 0.3023], ["Ni", "4i", 0.213, 0, 0.8949], ["Ni", "4i", 0.398, 0, 0.3]], "relaxed_in": "r²SCAN", "starting_structure": "a calculated one from the Alexandria database"}, "values": {"filled_shells": {"Ni 3d": {"electrons_per_atom": 9.0, "centre_eV": -1.44, "lower_mark_eV": -2.7, "upper_mark_eV": -0.4}}, "states_at_the_fermi_level_per_eV_per_atom": 0.68, "mean_states_per_eV_per_atom_in_ranges_from_the_fermi_level": {"−1.5 to 0 eV": 2.43, "−0.3 to 0 eV": 1.52, "0 to 0.3 eV": 0.43, "0 to 1.5 eV": 0.54}, "shares_at_the_fermi_level_percent": {"Ni 3d": 79, "Sr 4d": 8, "the rest": 13}, "states_at_the_fermi_level_per_eV_per_atom_of_its_element": {"Sr 4d": 0.15, "Ni 3d": 0.81}}, "ground_state": {"method": "r²SCAN", "program": "our DFT code", "energy_above_hull_meV_per_atom": 105, "magnetic_order": "none"}, "notes_on_the_results": {"notes": ["Within 1.5 eV of the Fermi level the density of states, per eV and atom and averaged over about 0.1 eV, is highest (3.35) at −1.35 eV. It stays above half of that from −2.53 to −0.18 eV, which reaches beyond those 1.5 eV. Within 1.5 eV of the Fermi level it is lowest (0.38) at +0.20 eV."]}, "run_times": {"this_property": ["Our DFT code, r²SCAN single point with density of states, 2 runs (6 atoms, 700 k-points, 4,212-point k-mesh for the density of states): 32 to 77 s each on 16 vCPUs.", "Of these, the runs added for the analysis of the shells (methods run: r²SCAN) used 21 vCPU-minutes.", "Of these, the runs added for the analysis of the Fermi level (methods run: r²SCAN) used 8.5 vCPU-minutes.", "A calculation may also rest on runs that weren't added for it."]}}